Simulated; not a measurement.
{"material": "amorphous Co₆₇Fe₂₁Hf₁₂", "nominal_atomic_percent": {"Co": 67.0, "Fe": 21.0, "Hf": 12.0}, "how_its_cells_were_made": "The learned potential PET-OMat-S 1.0 cooled 4 melts of about 100 atoms (starting temperature 1900 to 2000 K) at 15 to 46 K/ps, with its pressure corrected to DFT's, to 45% of their starting temperature, and then to 300 K in a few ps. VASP, in r²SCAN at one k-point, with collinear spin from a ferromagnetic start, then relaxed each glass's atoms and volume at 0 K. So fast a quench leaves more disorder than a real glass has, and the composition may really crystallise or unmix.", "cell": "Number 3 of 4. One cell's values scatter about the glass's.", "atoms_in_the_cell": {"Co": 66, "Fe": 21, "Hf": 12}, "structure": {"method": "A learned potential's quench, relaxed in r²SCAN by VASP.", "cubic_cell_side_angstrom": 10.711, "positions_angstrom": {"Co": [[7.11, 6.35, 0.81], [4.38, 8.17, 8.22], [0.85, 4.69, 9.48], [8.9, 5.33, 2.03], [6.69, 0.56, 5.22], [0.64, 5.77, 7.49], [4.65, 5.64, 8.56], [8.05, 2.25, 6.33], [9.52, 0.24, 2.55], [1.44, 2.66, 0.04], [3.56, 8.32, 5.94], [6.23, 8.76, 6.41], [4.38, 1.72, 5.1], [0.17, 1.97, 3.73], [3.22, 2.1, 9.49], [2.92, 6.16, 6.95], [8.35, 7.93, 10.17], [6.76, 6.9, 8.62], [4.66, 6.08, 2.42], [5.27, 6.61, 6.56], [9.31, 1.36, 8.13], [7.3, 10.47, 3.08], [8.29, 4.4, 4.29], [1.68, 9.32, 1.38], [10.1, 2.9, 5.63], [7.43, 1.53, 1.59], [2.67, 1.61, 3.61], [8.53, 8.08, 2.03], [4.96, 6.87, 10.53], [4.92, 0.44, 9.03], [5.02, 3.29, 8.72], [4.84, 10.49, 6.69], [10.01, 7.89, 6.07], [9.98, 2.96, 9.9], [8.28, 8.62, 7.49], [9.48, 3.92, 7.74], [1.21, 9.14, 9.86], [0.03, 4.72, 3.5], [9.39, 6.73, 4.0], [3.59, 10.5, 2.35], [1.72, 3.3, 2.4], [3.12, 10.44, 5.04], [5.5, 1.51, 3.0], [7.57, 2.91, 8.81], [0.55, 4.7, 1.02], [7.74, 9.99, 0.76], [5.44, 7.57, 4.38], [8.91, 6.38, 7.69], [10.71, 9.97, 7.61], [9.9, 5.25, 5.79], [7.25, 0.08, 7.58], [6.28, 4.8, 10.03], [8.21, 1.98, 3.81], [1.18, 10.43, 3.53], [1.18, 9.18, 5.51], [1.57, 7.97, 7.42], [7.76, 8.71, 4.44], [5.86, 5.2, 4.63], [10.33, 8.8, 3.61], [2.76, 0.28, 0.01], [2.32, 5.52, 2.8], [7.94, 3.34, 0.32], [7.19, 6.5, 3.25], [6.29, 2.99, 4.87], [5.58, 2.48, 0.13], [3.9, 9.0, 10.64]], "Fe": [[3.41, 2.0, 7.14], [2.78, 4.25, 8.28], [7.15, 0.91, 9.82], [5.37, 0.19, 0.79], [1.02, 1.0, 1.61], [1.08, 6.69, 4.88], [3.65, 5.98, 4.75], [4.06, 3.74, 3.49], [9.01, 10.01, 9.27], [7.65, 6.76, 5.69], [9.63, 3.02, 2.0], [0.56, 0.62, 9.73], [1.31, 1.02, 5.66], [6.27, 9.15, 9.49], [10.15, 9.45, 0.75], [3.6, 2.03, 1.43], [9.35, 1.09, 0.31], [5.17, 9.86, 4.15], [4.46, 4.09, 6.32], [10.37, 7.76, 8.88], [5.86, 1.95, 7.1]], "Hf": [[6.48, 4.0, 2.26], [1.9, 3.87, 5.27], [0.89, 2.45, 7.86], [2.36, 6.9, 9.72], [2.6, 10.3, 7.98], [9.4, 0.04, 5.41], [5.81, 8.45, 1.83], [3.62, 4.5, 0.43], [9.08, 5.42, 10.04], [0.26, 7.04, 1.78], [7.02, 4.62, 7.11], [2.91, 8.16, 3.28]]}}, "density": {"method": "The volume that VASP's r²SCAN gave after the learned potential's quench.", "known_error": "Against 31 measured amorphous metals it was 3% high on average, and its root-mean-square error in a change was 9%.", "g_per_cm3": 9.74}}